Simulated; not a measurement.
{"formula": "Sr2BiIn3O8", "space_group": "R3m", "property": "relaxed structure and formation energy", "method": {"name": "r²SCAN", "program": "dft", "known_error": "On oxides and halides in our tests, it missed measured formation enthalpies by 0.07 eV per atom and volumes by 1% on average. Its competing phases and elements may have used one too. Put on one zero, their energies agreed within 0.13 meV per atom in nine of ten, but about one magnetic run in fifty ended in another state."}, "notes": ["A learned potential took the relaxation's first steps, and DFT finished it. No distortion of lower symmetry was looked for, except any that an order of spins or orbitals brings, so the crystal may be unstable against one.", "The values with spin–orbit coupling rest on a further run, with no atom moved. All the others leave it out. In our tests on four compounds of Pb, formation energies lay 0.12 eV per atom below measured enthalpies on average without the coupling, and 0.03 below with it.", "The hull is built from a list of measured and predicted phases of these elements, in the same method. Most of those were relaxed by a learned potential and then loosely by DFT, which in a few left the potential's cell as it was.", "Without spin–orbit coupling, which lowers free atoms of Tl, Pb, Bi and Po, the cohesive energy is too high.", "A label such as Sr1 counts that element's sites, in the structure's order.", "Our list of phases has no other structure of this formula, so none was compared.", "With spin–orbit coupling a gap in r²SCAN is usually too narrow, so it needn't be nearer the real one than the gap without."], "structure": {"cell": {"a": 6.616, "c": 17.718}, "sites": [["Sr", "3a", 0, 0, 0], ["Sr", "3a", 0, 0, 0.3737], ["Bi", "3a", 0, 0, 0.6177], ["In", "9b", 0.1705, 0.8295, 0.8306], ["O", "3a", 0, 0, 0.232], ["O", "3a", 0, 0, 0.7783], ["O", "9b", 0.1505, 0.8495, 0.0975], ["O", "9b", 0.1705, 0.8295, 0.569]], "relaxed_in": "r²SCAN", "before_relaxation": {"source": "a calculated one from the Alexandria database", "space_group": "R3m", "cell": {"a": 6.723, "c": 17.757}, "sites": [["Sr", "3a", 0, 0, 0], ["Sr", "3a", 0, 0, 0.3748], ["Bi", "3a", 0, 0, 0.6174], ["In", "9b", 0.1706, 0.8294, 0.8304], ["O", "3a", 0, 0, 0.2327], ["O", "3a", 0, 0, 0.775], ["O", "9b", 0.1507, 0.8493, 0.097], ["O", "9b", 0.1722, 0.8278, 0.5694]]}}, "values": {"formation_energy_eV_per_atom": -2.048, "energy_above_hull_meV_per_atom": 97, "cohesive_energy_eV_per_atom": 4.6, "band_gap_eV": 2.84, "gap_is_direct": true, "least_direct_gap_eV": 2.84, "density_g_per_cm3": 6.35, "volume_Å3_per_atom": 15.99, "magnetic_order": "none", "formation_energy_with_spin_orbit_eV_per_atom": -2.019, "band_gap_with_spin_orbit_eV": 2.57, "least_direct_gap_with_spin_orbit_eV": 2.57, "dimensions_of_bonding": 3, "is_polar": true, "nearest_neighbours_Å": {"Bi–O": 2.14, "In–O": 2.15, "Sr–O": 2.33}, "neighbours": {"Sr1": "6 O (3 at 2.44 and 3 at 2.54 Å) [SrO₆ octahedron, angles 75 to 103°]", "Sr2": "4 O (3 at 2.33 and 1 at 2.51 Å) [SrO₄ tetrahedron, angles 102 to 116°]", "Bi": "4 O (3 at 2.14 and 1 at 2.85 Å) [BiO₃ trigonal pyramid]", "In": "6 O at 2.15 to 2.29 Å [InO₆ octahedron, angles 81 to 101°]", "O1": "3 In at 2.22 Å and 1 Sr at 2.51 Å", "O2": "3 In at 2.16 Å and 1 Bi at 2.85 Å", "O3": "2 In at 2.15 Å and 2 Sr at 2.33 and 2.44 Å", "O4": "1 Bi at 2.14 Å, 2 In at 2.29 Å and 1 Sr at 2.54 Å"}, "shortest_distances_of_other_pairs_Å": {"In–In": 3.23, "Sr–In": 3.45, "Sr–Sr": 3.89, "Sr–Bi": 3.92, "Bi–In": 3.94}, "lowest_mixture_of_other_formulas": [{"formula": "SrIn2O4", "space_group": "Pnma", "share_of_atoms": 0.75, "formation_energy_eV_per_atom": -2.242, "structure_is_from": "the Materials Project"}, {"formula": "SrBi2O4", "space_group": "C2/m", "share_of_atoms": 0.25, "formation_energy_eV_per_atom": -1.855, "structure_is_from": "the Materials Project"}], "energy_above_that_mixture_meV_per_atom": 97}, "notes_on_the_results": {"notes": ["Through its 6 O, Sr1 shares edges with 6 In, and corners with 3 Sr (Sr–O–Sr 109°) and 3 Bi. Through its 4 O, Sr2 shares corners with 3 Sr (Sr–O–Sr 109°) and 9 In. Through its 4 O, Bi shares corners with 3 Sr and 9 In. Through its 6 O, In shares edges with 2 Sr and 4 In, and corners with 3 Sr and 3 Bi.", "The formation energy is relative to fcc Sr (ferromagnetic in r²SCAN, unlike the real metal; the moments lower that metal by about 8 meV per Sr atom), rhombohedral Bi, tetragonal In and O₂ molecules.", "No moments survive from a start with parallel spins.", "The band gap is direct, at the zone-boundary point k = (0, 0, 1.5). The valence bands are as high at a point near k = (0.11, 0.06, 1.49), to within 0.01 eV. Here k is in the reciprocal axes of the conventional cell.", "Without spin–orbit coupling, a wide gap in r²SCAN of an oxide of Bi is typically within about 10% of the measured edge of absorption."]}, "run_times": {"relaxation_and_ground_state": ["The learned potential PET-MAD, first guess at the structure, which DFT may not use (14 atoms): 12 s on 4 vCPUs (Intel Xeon).", "r²SCAN single point, 3 runs (14 atoms): from 8 s (3×3×3 k-mesh) to 23 s (6×6×6 k-mesh) on 4 vCPUs (AMD EPYC), summing to 48 s.", "r²SCAN relaxation (14 atoms, 50 k-points, 6 steps): 21 s on 4 vCPUs (AMD EPYC).", "r²SCAN single point with band energies, 3 runs (14 atoms, 50 k-points): from 13 s (bands at 15 k-points) to 25 s (bands at 50 k-points) on 4 vCPUs (AMD EPYC), summing to 52 s.", "r²SCAN+SOC single point with band energies, 2 runs (14 atoms, 3×3×3 k-mesh): 11 s (with a search for the band edges over many further k-points) and 20 s (bands at 11 k-points) on 16 vCPUs (AMD EPYC).", "Together these used 17 vCPU-minutes."]}}